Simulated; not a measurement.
{"formula": "MgCu2", "space_group": "Fd-3m", "property": "sound speeds, the Debye temperature, and rough estimates of the thermal conductivity", "method": {"name": "Christoffel's equation for sound, starting from the crystal as relaxed in revTPSS", "program": "VASP 6.6.1", "run_in": "revTPSS", "by_quantity": ["Debye temperature, longitudinal speed of sound, transverse speed of sound: revTPSS, from the elastic constants"], "in_general": "The elastic constants, from strained cells in the ground state's own method, give the speeds and the Debye temperature. Cahill's model gives the conductivity of a glass, and Slack's formula a rough one for the crystal, with no scattering calculated and the anharmonicity guessed from Poisson's ratio. In our test on 51 measured crystals, with r²SCAN's elastic constants, Slack's was typically off by a factor of 2.6, either way. The ground state's own program gives the stresses. Our own scripts fit the elastic constants to them, and apply the published formulas.", "as_run": ["The strained cells have a Gaussian smearing of 0.1 eV, on a k-mesh whose supercell is about 100 Å across."]}, "values": {"longitudinal_sound_speed_of_a_polycrystal_in_km/s": 5.26, "shear_sound_speed_of_a_polycrystal_in_km/s": 2.74, "Debye_mean_of_the_sound_speeds_in_km/s": 3.06, "highest_sound_speed_in_any_direction_in_km/s": 5.43, "lowest_sound_speed_in_any_direction_in_km/s": 2.42, "acoustic_impedance_of_a_polycrystal_in_MRayl": 31.6, "Debye_temperature_from_the_elastic_constants_in_K": 378, "least_lattice_thermal_conductivity_at_300_K_by_Cahill's_model_in_W/(m_K)": 0.92, "lattice_thermal_conductivity_at_300_K_by_Slack's_formula_in_W/(m_K)": null}, "structure": {"origin_choice": 2, "cell": {"a": 6.943}, "sites": [["Mg", "8a", 0.125, 0.125, 0.125], ["Cu", "16d", 0.5, 0.5, 0.5]], "relaxed_in": "revTPSS", "starting_structure": "a measured one from the Crystallography Open Database"}, "notes_on_the_results": {"notes": ["Sound, from the elastic constants by VASP's revTPSS: in a polycrystal 5.26 km/s lengthwise and 2.74 in shear, from a bulk modulus of 106 GPa, a shear modulus of 45.1 GPa and a density of 6.01 g/cm³. Its acoustic impedance is 31.6 MRayl.", "The three waves' speeds in km/s are 5.04, 2.98 and 2.98 along a. Over all directions they range from 2.42 to 5.43.", "Debye temperature: 378 K, from a mean speed of 3.06 km/s, which is over the single crystal's directions and weights the slowest waves most.", "Cahill's model gives 0.92 W/(m K) at 300 K for the conductivity that its lattice would have as a glass, which is roughly the least that it could have.", "In revTPSS it is a metal, whose electrons carry and scatter heat, so Slack's estimate is left out.", "The strained cells have a Gaussian smearing of 0.1 eV, on a k-mesh whose supercell is about 100 Å across. A Gaussian smearing of 0.1 eV, as here, can hide a softness that comes from flat bands at the Fermi level, and this calculation tests neither that width nor its k-mesh."]}, "run_times": {"this_calculation": ["The learned potential PET-OMat, finite-difference Hessian to precondition DFT's relaxation, 2 runs (6 atoms): 12 to 13 s each on 4 vCPUs (AMD EPYC).", "VASP, revTPSS relaxation in a fixed cell for the elastic constants, 2 runs (6 atoms, 21×21×21 k-mesh, 2 steps): 9.9 to 11 min each on 32 vCPUs.", "Together these used 11 vCPU-hours."]}}